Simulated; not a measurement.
{"material": "amorphous Sn₅₁Ga₃₀Hf₁₉ oxide", "nominal_atomic_percent": {"Ga": 10.53, "Hf": 6.67, "O": 64.91, "Sn": 17.89}, "how_its_cells_were_made": "The learned potential PET-MAD-S 1.6 cooled 6 melts of about 101 atoms (starting temperature 3300 to 3600 K) at 73 to 80 K/ps, with its pressure corrected to DFT's, to 45% of their starting temperature, and then to 300 K in a few ps. VASP, in r²SCAN+rVV10 without spin, then relaxed each glass's atoms and volume at 0 K. Springs kept the hot anions from pairing. So fast a quench leaves more disorder than a real glass has, and the composition may really crystallise or unmix.", "cell": "Number 5 of 6. One cell's values scatter about the glass's.", "atoms_in_the_cell": {"Ga": 10, "Hf": 7, "O": 65, "Sn": 18}, "structure": {"method": "A learned potential's quench, last relaxed in r²SCAN+rVV10 by our DFT code.", "cubic_cell_side_angstrom": 10.761, "positions_angstrom": {"Ga": [[4.17, 5.52, 5.37], [8.03, 4.07, 7.43], [1.04, 9.95, 1.28], [5.66, 2.5, 5.82], [9.29, 9.31, 10.14], [10.35, 5.08, 5.54], [0.39, 3.26, 7.75], [8.12, 5.72, 10.09], [4.31, 3.24, 3.27], [5.83, 6.89, 7.94]], "Hf": [[6.69, 7.44, 4.8], [10.38, 10.43, 7.6], [6.4, 7.84, 0.72], [0.82, 7.01, 0.71], [3.89, 0.05, 5.64], [3.49, 7.92, 2.87], [5.55, 10.76, 2.87]], "O": [[2.09, 8.49, 1.5], [8.1, 1.67, 1.03], [9.35, 3.08, 8.3], [6.08, 10.5, 5.48], [3.06, 4.31, 4.22], [10.22, 10.5, 2.15], [3.17, 3.61, 1.73], [1.67, 2.93, 8.96], [6.01, 3.74, 2.43], [1.39, 7.72, 8.09], [7.82, 5.95, 3.97], [4.8, 6.9, 4.17], [4.28, 1.86, 6.77], [6.81, 8.19, 2.84], [5.45, 4.05, 4.82], [0.06, 1.49, 6.91], [4.63, 10.31, 7.69], [0.01, 5.39, 3.83], [2.02, 0.67, 1.08], [2.89, 9.18, 6.37], [6.31, 1.73, 9.65], [8.41, 8.97, 4.67], [9.89, 6.58, 10.17], [2.32, 5.99, 10.21], [3.89, 4.49, 7.82], [6.54, 6.77, 9.68], [7.56, 0.08, 3.02], [8.38, 5.72, 8.16], [4.13, 9.66, 3.8], [8.3, 0.15, 6.99], [2.22, 0.8, 4.99], [2.41, 6.12, 2.04], [0.17, 9.48, 6.04], [1.41, 10.58, 8.67], [6.41, 3.26, 7.43], [8.7, 4.23, 5.73], [6.76, 8.16, 6.86], [5.3, 9.52, 1.26], [0.16, 5.11, 1.33], [8.14, 9.01, 0.73], [0.75, 3.69, 5.92], [9.4, 0.28, 9.45], [8.83, 3.67, 2.72], [0.74, 2.62, 3.11], [9.36, 8.68, 8.39], [5.8, 6.03, 6.3], [0.58, 5.17, 8.07], [5.25, 1.28, 1.31], [7.86, 3.88, 10.38], [4.71, 1.55, 3.99], [5.02, 4.06, 10.39], [2.61, 6.23, 6.17], [7.76, 6.19, 1.13], [7.24, 2.14, 4.95], [4.06, 7.32, 8.38], [9.67, 1.24, 4.25], [10.38, 6.81, 6.16], [6.49, 9.63, 9.55], [10.05, 7.56, 2.25], [3.74, 1.51, 9.68], [1.94, 7.82, 4.0], [10.62, 2.16, 0.31], [0.22, 8.9, 10.72], [4.74, 6.83, 1.3], [3.5, 9.58, 10.19]], "Sn": [[5.04, 0.07, 10.37], [8.05, 0.25, 4.99], [7.37, 3.96, 4.08], [3.74, 5.24, 0.66], [9.81, 1.82, 2.21], [3.01, 9.13, 8.39], [8.75, 9.1, 2.66], [8.91, 2.12, 9.99], [10.14, 6.83, 8.18], [1.54, 4.48, 2.84], [9.27, 5.69, 2.41], [6.39, 2.87, 0.67], [4.73, 2.88, 8.59], [0.66, 1.87, 5.04], [2.53, 5.87, 8.17], [1.74, 1.34, 10.05], [1.38, 7.92, 5.83], [6.6, 9.97, 7.58]]}}, "density": {"method": "The volume that VASP's r²SCAN+rVV10 gave after the learned potential's quench.", "known_error": "It was 4% from the measured density (root mean square) in 45 oxide glasses and dense films.", "g_per_cm3": 6.83}, "thermal_conductivity": {"method": "Calculated by the harmonic theory of Allen and Feldman, in r²SCAN+rVV10 without spin, by our plane-wave PAW DFT code. That relaxed the cell's atoms again at its volume, to 0.003 eV/Å, and found its force constants by perturbation theory, at 500 eV and Γ. They were interpolated to 4×4×4 wavevectors, with the long-ranged forces of the Born charges. A mode's diffusivity sums its couplings to the others by the heat flux, and we gave that sum's delta function a Gaussian's standard deviation of 1.1 meV, which is four spacings of the lower half of the modes. The modes have Bose–Einstein statistics, and the structure is frozen at every temperature. Anharmonicity, the long free paths of sound waves, any electrons' heat and a film's interfaces are left out.", "known_error": "It usually reads low, and it failed its check on films. For about 55 bulk oxide glasses at room temperature, it gave a median 0.8 of the measured value, and 0.65 to 1.1 for eight in ten. About a quarter of those were measured as diffusivities, which we multiplied by our own heat capacities. For 19 oxide and nitride films the median was 0.8 too, but that range was 0.5 to 1.6, and it predicted the changes between one laboratory's films no better than assuming none. In–Zn and In–Ga–Zn oxides read 0.45 to 0.75, and no oxide of Hf or Zr could be checked. Other temperatures are nearly unchecked, and the cold values can be much lower still, as Si₃N₄'s was at 100 K.", "at_300_k_w_per_m_k": 0.787, "along_x_y_and_z_at_300_k_w_per_m_k": [0.76, 0.813, 0.788], "by_temperature_w_per_m_k": {"100 K": 0.407, "150 K": 0.551, "200 K": 0.656, "250 K": 0.732, "300 K": 0.787, "400 K": 0.855, "500 K": 0.894, "600 K": 0.917}}, "dielectric_response": {"method": "Perturbation theory in r²SCAN+rVV10 by our DFT code, on a shifted 2×2×2 mesh, with the ions' part from the harmonic modes at Γ. One soft mode can dominate that part in a cell.", "known_error": "These weren't themselves checked against measurements. In 356 oxide cells both constants were a median 2% above those of a method in VASP, whose static constant erred by about 25% against measured oxides. That one was 1.6 to 1.8 times too high for five of nine films with much La or Zr, and only 0.4 to 0.6 of the four highest measured constants, those of Nb₂O₅, SrTa₂O₆, LaLuO₃ and a bismuth borate.", "electronic_dielectric_constant": 4.05, "static_dielectric_constant": 14.2, "mean_born_charges_e": {"Ga": 3.03, "Hf": 4.96, "O": -2.13, "Sn": 4.09}}, "run_times": ["r²SCAN+rVV10 relaxation, perturbation theory with a field and Allen–Feldman sums in our DFT code (100 atoms): 717 s on 16 vCPUs (AMD EPYC)."]}